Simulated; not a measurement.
{"formula": "NaTlBaCl6", "space_group": "P312", "property": "relaxed structure and formation energy", "method": {"name": "r²SCAN+rVV10", "program": "dft"}, "notes": ["A learned potential took the relaxation's first steps, and DFT finished it. No distortion of lower symmetry was looked for, except any that an order of spins or orbitals brings, so the crystal may be unstable against one.", "The values with spin–orbit coupling rest on a further run, with no atom moved. All the others leave it out.", "The hull is built from a list of measured and predicted phases of these elements, in the same method. Most of those were relaxed by a learned potential and then loosely by DFT, which in a few left the potential's cell as it was.", "Without spin–orbit coupling, which lowers free atoms of Tl, Pb, Bi and Po, the cohesive energy is too high.", "Through its 6 Cl, Na shares edges with 3 Tl, and corners with 6 Ba. Through its 6 Cl, Tl shares edges with 3 Na, and corners with 6 Ba. Through its 6 Cl, Ba shares corners with 6 Na and 6 Tl.", "The formation energy is relative to bcc Na, hcp Tl, bcc Ba and Cl₂ molecules.", "Our list of phases has no other structure of this formula, so none was compared.", "The gap of a halide in r²SCAN+rVV10 is typically 25 to 35% too narrow, by our tests."], "values": {"formation_energy_eV_per_atom": -1.862, "energy_above_hull_meV_per_atom": 43, "cohesive_energy_eV_per_atom": 3.37, "band_gap_eV": 2.88, "gap_is_direct": false, "least_direct_gap_eV": 2.95, "density_g_per_cm3": 3.56, "volume_Å3_per_atom": 29.94, "magnetic_order": "none", "formation_energy_with_spin_orbit_eV_per_atom": -1.852, "band_gap_with_spin_orbit_eV": 2.89, "least_direct_gap_with_spin_orbit_eV": 2.95, "dimensions_of_bonding": 3, "is_polar": false, "nearest_neighbours_Å": {"Tl–Cl": 2.6, "Na–Cl": 2.74, "Ba–Cl": 3.07}, "neighbours": {"Na": "6 Cl at 2.74 Å [NaCl₆ octahedron, angles 81 to 95°]", "Tl": "6 Cl at 2.60 Å [TlCl₆ octahedron, angles 86 to 95°]", "Ba": "6 Cl at 3.07 Å [BaCl₆ octahedron]", "Cl": "1 Tl at 2.60 Å, 1 Na at 2.74 Å and 1 Ba at 3.07 Å"}, "shortest_distances_of_other_pairs_Å": {"Na–Tl": 3.99}, "lowest_mixture_of_other_formulas": [{"formula": "Na3TlCl6", "space_group": "P-31c", "share_of_atoms": 0.37, "formation_energy_eV_per_atom": -1.665, "structure_is_by_analogy": true}, {"formula": "BaCl2", "space_group": "Pnma", "share_of_atoms": 0.333, "formation_energy_eV_per_atom": -3.03, "structure_is_from": "the Materials Project"}, {"formula": "TlCl3", "space_group": "C2/m", "share_of_atoms": 0.296, "formation_energy_eV_per_atom": -0.939, "structure_is_from": "the Materials Project"}], "energy_above_that_mixture_meV_per_atom": 43}, "structure": {"cell": {"a": 6.91, "c": 6.517}, "sites": [["Na", "1a", 0, 0, 0], ["Tl", "1c", "1/3", "2/3", 0], ["Ba", "1f", "2/3", "1/3", 0.5], ["Cl", "6l", 0.0389, 0.3482, 0.2315]], "relaxed_in": "r²SCAN+rVV10", "before_relaxation": {"source": "a calculated one from the Alexandria database", "space_group": "P312", "cell": {"a": 7.073, "c": 6.609}, "sites": [["Na", "1a", 0, 0, 0], ["Tl", "1c", "1/3", "2/3", 0], ["Ba", "1f", "2/3", "1/3", 0.5], ["Cl", "6l", 0.0372, 0.3515, 0.2292]]}}, "notes_on_the_results": {"notes": ["No moments survive from a start with parallel spins.", "The band gap is indirect, from a point near k = (0.2, 0.2, 0) to Γ. The least direct gap lies at Γ. Here k is in the reciprocal axes of the conventional cell."], "on_the_method": {"known_error": "On compounds with a large volume per atom in our tests, it missed measured formation enthalpies by 0.06 eV per atom and volumes by 1.7% on average. Its competing phases and elements may have used any of our builds. Put on one zero, their energies agreed within 0.13 meV per atom in nine of ten, but about one magnetic run in fifty ended in another state."}}, "run_times": {"relaxation_and_ground_state": ["The learned potential PET-MAD, first guess at the structure, which DFT may not use (9 atoms): 9 s on 4 vCPUs (AMD EPYC).", "r²SCAN+rVV10 single point, 3 runs (9 atoms): from 6 s (3×3×3 k-mesh) to 15 s (4×4×4 k-mesh, spin-polarised) on 4 vCPUs, summing to 30 s.", "r²SCAN+rVV10 relaxation (9 atoms, 4×4×4 k-mesh, 5 steps): 12 s on 4 vCPUs (AMD EPYC).", "r²SCAN+rVV10 single point with band energies, 2 runs (9 atoms, 4×4×4 k-mesh): 15 s (bands at 19 k-points) and 19 s (bands at 49 k-points) on 4 vCPUs (Intel Xeon).", "r²SCAN+rVV10+SOC single point with band energies (9 atoms, 3×3×3 k-mesh, bands at 10 k-points): 9 s on 16 vCPUs (Intel Xeon).", "Together these used 8.1 vCPU-minutes."]}}